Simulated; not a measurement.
{"formula": "Ta2AlB6", "space_group": "P6/mmm", "property": "orbital make-up of the electronic states", "method": {"name": "r²SCAN, with Löwdin's projections of the states", "program": "our DFT code", "known_error": "In our tests on 61 crystals, our DFT code and VASP agreed within 0.05 eV on a centre and 1 point on a share nine times in ten, but another choice of orbitals often changes a share by 10 to 60% of itself, and typically moves a centre by 0.1 eV, or by 0.3 for an early metal's d and 0.7 for a metal's p."}, "notes": ["Our DFT code projects the states on free atoms' orbitals, made orthogonal by Löwdin's method, and our own script averages over energy, so counts and shares are approximate.", "A shell's centre is the mean energy of the middle 80% of its filled states, over all its element's atoms, and its marks are the means around their 10% and 90% points. Its count includes its share of the bonds, so a formally empty shell has one too.", "Energies are from the Fermi level, and states are counted down to −17 eV. A shell may have gaps between its marks, so its centre is a mean and needn't be a level. Weight in a distant band can pull a mark far out, and the centre too.", "Densities of states are of both spins, and are converged to about 5%, except beside narrow peaks and in dips. Those at the Fermi level are averaged over about 0.1 eV, so beside a steep edge they take in its tail.", "The rest of the states lies in shells that aren't named, such as most elements' outer s, or in no orbital, as between the atoms. Most metals' empty p shells aren't projected on, so their neighbours' counts and shares take in part of that weight.", "These states are calculated without spin–orbit coupling, which would split Ta 5d."], "values": {"filled_shells": {"Ta 5d": {"electrons_per_atom": 4.0, "centre_eV": -5.05, "lower_mark_eV": -10.7, "upper_mark_eV": -1.1}, "Al 3p": {"electrons_per_atom": 1.4, "centre_eV": -9.29, "lower_mark_eV": -14.6, "upper_mark_eV": -4.8}, "B 2p": {"electrons_per_atom": 2.6, "centre_eV": -6.76, "lower_mark_eV": -11.8, "upper_mark_eV": -3.0}}, "states_at_the_fermi_level_per_eV_per_atom": 0.22, "mean_states_per_eV_per_atom_in_ranges_from_the_fermi_level": {"−1.5 to 0 eV": 0.13, "−0.3 to 0 eV": 0.2, "0 to 0.3 eV": 0.28, "0 to 1.5 eV": 0.33}, "shares_at_the_fermi_level_percent": {"Ta 5d": 56, "B 2p": 31, "Al 3p": 1, "the rest": 12}, "states_at_the_fermi_level_per_eV_per_atom_of_its_element": {"Ta 5d": 0.56, "Al 3p": 0.027, "B 2p": 0.1}}, "structure": {"cell": {"a": 5.273, "c": 3.316}, "sites": [["Ta", "2c", "1/3", "2/3", 0], ["Al", "1a", 0, 0, 0], ["B", "6k", 0.3297, 0, 0.5]], "relaxed_in": "r²SCAN", "starting_structure": "a calculated one from the Alexandria database"}, "ground_state": {"method": "r²SCAN", "program": "our DFT code", "energy_above_hull_meV_per_atom": 110, "magnetic_order": "none"}, "notes_on_the_results": {"notes": ["Within 1.5 eV of the Fermi level the density of states, per eV and atom and averaged over about 0.1 eV, is highest (0.39) at +0.45 eV. Within 1.5 eV of the Fermi level it is lowest (0.074) at −1.05 eV."]}, "run_times": {"this_property": ["Our DFT code, r²SCAN single point with density of states (9 atoms, 704 k-points, 4,500-point k-mesh for the density of states): 25 s on 4 vCPUs (AMD EPYC)."]}}